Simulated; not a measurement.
{"formula": "Na3Ba7Pt2", "space_group": "Cmmm", "property": "Bader charges", "method": {"name": "r²SCAN, with Bader's analysis of the density", "program": "our DFT code", "known_error": "In our tests on over 100 crystals, our DFT code's and VASP's mean charges of an element differed by 0.01 e in the median, and by about 0.3 e at most, in perchlorates, where our DFT code's match a calculation with all the electrons."}, "notes": ["Sites are numbered by element in the order of the structure's list, and are given only where an element's atoms differ by 0.05 e or more.", "A Bader charge is not an oxidation state: in a salt it's usually smaller, and in an alloy it also counts how the atoms share the space.", "Our own script averages the atoms' charges, and gives any maximum of the density on a bond between two like atoms of a non-metal or metalloid to those atoms.", "Electrons between the atoms, as in an electride, count as an atom's unless the density has a maximum there.", "The values leave out spin–orbit coupling."], "values": {"mean_charges_e": {"Na": -0.44, "Ba": 0.77, "Pt": -2.05}, "charges_of_unlike_sites_e": {"Na1": -0.59, "Na2": -0.36, "Ba1": 0.87, "Ba2": 0.85, "Ba3": 0.88, "Ba4": 0.54}, "mean_basin_volumes_Å3": {"Na": 54.9, "Ba": 49.5, "Pt": 49.4}}, "structure": {"cell": {"a": 6.277, "b": 31.011, "c": 6.268}, "sites": [["Na", "2a", 0, 0, 0], ["Na", "4i", 0, 0.2047, 0], ["Ba", "2c", 0.5, 0, 0.5], ["Ba", "4i", 0, 0.3993, 0], ["Ba", "4j", 0, 0.1025, 0.5], ["Ba", "4j", 0, 0.2997, 0.5], ["Pt", "4j", 0, 0.3982, 0.5]], "relaxed_in": "r²SCAN", "starting_structure": "a calculated one from the Alexandria database"}, "ground_state": {"method": "r²SCAN", "program": "our DFT code", "energy_above_hull_meV_per_atom": 9, "magnetic_order": "none"}, "run_times": {"this_property": ["Our DFT code, r²SCAN single point with Bader charges (12 atoms, 160 k-points): 19 s on 16 vCPUs (Intel Xeon)."]}}